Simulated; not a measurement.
{"formula": "CsAuP2S7", "space_group": "C2/c", "property": "refractive index and optical absorption", "method": {"name": "r²SCAN+rVV10 by independent particles, moved to HSE06's gap, without excitons, local fields, phonons or spin–orbit coupling", "program": "dft", "known_error": "In our tests on 54 crystals with direct gaps over 1.2 eV, it missed the refractive index measured below the gap by 3% on average, while Abbe numbers were about a quarter too high, and absorption near the edge was often only half the measured."}, "notes": ["Local fields, which are strong in a molecule or a molecular ion, would lower the index most along its bonds, and can halve the birefringence. If p, d or f levels of Au form a band edge, spin–orbit coupling mixes them, which can brighten a weak or forbidden transition, though not one that parity forbids, and can shrink the spread between polarisations.", "The onsets share the error of HSE06's gap. In our tests on 150 semiconductors to which it gave 1 to 4 eV, HSE06 missed the measured gap by 0.3 eV on average, and was up to about 1 eV too narrow in ionic ones.", "Coordinates of k are in the reciprocal axes of the conventional cell.", "The remaining notes are on the crystal's structure and ground state.", "The gap in r²SCAN+rVV10 is typically 20 to 30% too narrow, by our tests."], "structure": {"cell": {"a": 8.433, "b": 9.241, "c": 14.744, "beta": 89.98}, "sites": [["Cs", "4e", 0, 0.2698, 0.25], ["Au", "4c", 0.25, 0.25, 0], ["P", "8f", 0.0137, 0.1631, 0.6358], ["S", "4e", 0, 0.6932, 0.25], ["S", "8f", 0.0174, 0.3111, 0.5306], ["S", "8f", 0.1901, 0.029, 0.6492], ["S", "8f", 0.2031, 0.0682, 0.8905]], "relaxed_in": "r²SCAN+rVV10", "starting_structure": "a guess, made by putting other elements into another crystal's structure, and relaxing or resizing it with learned potentials"}, "values": {"refractive_index_at_long_wavelengths": 2.31, "electronic_permittivity": 5.33, "refractive_index_at_589_nm": 2.49, "refractive_index_at_589_nm_by_polarisation": {"at 41° from c": 2.27, "along b": 2.36, "at 41° from a": 2.81}, "birefringence_at_long_wavelengths": 0.386, "birefringence_at_589_nm": 0.547, "abbe_number": null, "onset_of_direct_absorption_at_1_per_μm_eV": 2.53, "onset_above_band_gap_eV": 0.12, "onset_of_direct_absorption_at_10_per_μm_eV": 2.76, "direct_absorption_at_589_nm_per_μm": 0, "efficiency_of_an_ideal_solar_cell_0.5_μm_thick_by_direct_absorption_percent": 11.4}, "ground_state": {"method": "r²SCAN+rVV10", "program": "dft", "energy_above_hull_meV_per_atom": 0, "magnetic_order": "none"}, "notes_on_the_results": {"notes": ["Every transition is moved up by 0.71 eV, which makes the least direct gap 2.48 eV, as in HSE06. The band gap in HSE06 is 2.41 eV, and without phonons nothing is absorbed between the two.", "The transition across r²SCAN+rVV10's least direct gap, at the zone-boundary point k = (0, 1, 0), is forbidden or nearly so: its Kane energy 2|p|²/m is under 0.01 eV. The first transition at that point whose mean Kane energy is 1 eV or more lies 0.99 eV higher.", "Some polarisation reaches 1 per μm at 2.52 eV, and at 2.65 eV all of them do, a spread of 0.13 eV. The first polarisation lies at 31° from c and the last at 43° from a, 78° apart.", "Up to 9 eV, the mean ε₂, smoothed by 0.1 eV, has 5 peaks, of which the lowest in energy and the most prominent are 1.5 at 2.8 eV, 5.6 at 3.7 eV, 5.5 at 5.1 eV and 6.5 at 7.5 eV.", "The mean index rises by 0.3044 from 656 to 486 nm, for an Abbe number of 4.9, which doesn't count, since the crystal absorbs at or near those wavelengths.", "Sunlight (AM1.5G) offers 7.3 mA/cm² above the band gap of 2.41 eV, of which a film 500 nm thick on a mirror, with no reflection at its front, absorbs 5.9 by direct transitions. With only the radiative loss of a perfect absorber with that gap, a film's efficiency would be 11.4%."]}, "run_times": {"this_property": ["HSE06 single point with band energies (22 atoms, 16 k-points, bands at 6 k-points): 37 s on 16 vCPUs (Intel Xeon).", "r²SCAN+rVV10 single point with independent-particle optics (22 atoms, 30 k-points, 184 bands, k·p interpolation between the k-points): 55 s on 16 vCPUs (Intel Xeon).", "r²SCAN+rVV10 single point with independent-particle optics (22 atoms, 30 k-points, 1 k-point for the optics, 39 empty bands): 19 s on 16 vCPUs (Intel Xeon).", "Together these used 30 vCPU-minutes."]}}